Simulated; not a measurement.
{"formula": "AlH3", "space_group": "R-3c", "property": "phonon spectrum", "method": {"name": "harmonic phonons by finite displacements in r²SCAN", "program": "The DFT code for the forces and phonopy 4.13 for the interpolation, with our own scripts for the force constants and sums", "known_error": "In our tests of r²SCAN on insulators without moments, the highest optical frequency at Γ, without any longitudinal shift, was typically 1.3% from the measured one (91 crystals) and the entropy at 298 K 1.2% (62), with nine in ten within about 6 and 4%, but one soft polar mode was 30% too low."}, "notes": ["The force constants are from frozen waves at 32 distinct wavevectors, on a superlattice that is at least 26 Å across.", "The LO–TO splitting is from Born charges and ε∞ found by perturbation theory with r²SCAN.", "The sums over the modes are given whether or not the crystal survives to each temperature, and leave out anharmonicity and thermal expansion.", "An instability between the calculated wavevectors could be missed, as could a weak one to a uniform strain.", "The Debye temperature is that of a Debye spectrum with the same mean frequency, and can lie far from the usual one, which rests on the sound waves.", "The dispersion's lines are in the reciprocal axes of the conventional cell, and run from Γ up to the wave that doubles the primitive cell. A point with * is interpolated, which is least sure for the lowest branches, and can make a real mode imaginary. At ζ = 0 the longitudinal modes have their shift for that direction.", "Wavevectors q are in the reciprocal axes of the conventional cell.", "The remaining notes are on the crystal's structure and ground state.", "The gap in r²SCAN is typically 20 to 30% too narrow, by our tests."], "values": {"has_imaginary_modes": false, "highest_frequency_cm-1": 2069, "optical_frequencies_at_gamma_cm-1": [332, 332, 390, 527, 527, 603, 662, 662, 777, 886, 886, 942, 959, 1075, 1075, 1580, 1580, 1774, 1808, 1808, 2069], "frequencies_at_zone_boundary_cm-1": {"q = (0, 1/2, 1)": [153, 153, 192, 335, 338, 344, 519, 686, 693, 745, 754, 832, 898, 931, 943, 1019, 1054, 1062, 1564, 1789, 1798, 1811, 1934, 2011], "q = (1/2, 0, 1/2)": [237, 237, 253, 253, 284, 284, 621, 621, 648, 648, 797, 797, 887, 887, 1006, 1006, 1063, 1063, 1699, 1699, 1722, 1722, 2018, 2018], "q = (0, 0, 3/2)": [240, 240, 240, 240, 306, 306, 620, 620, 620, 620, 852, 852, 934, 934, 997, 997, 997, 997, 1706, 1706, 1706, 1706, 2021, 2021]}, "dispersion_cm-1": {"(ζ, 0, 0)": {"ζ = 0": [0, 0, 0, 332, 360, 390, 527, 527, 603, 662, 715, 777, 886, 942, 959, 1068, 1075, 1075, 1580, 1580, 1774, 1808, 1972, 2069], "ζ = 3/8*": [166, 169, 237, 273, 325, 333, 563, 621, 637, 683, 743, 846, 856, 913, 979, 1035, 1066, 1067, 1629, 1691, 1732, 1789, 1985, 2040], "ζ = 3/4*": [147, 227, 258, 269, 289, 333, 614, 615, 637, 699, 802, 849, 864, 928, 957, 1021, 1036, 1050, 1633, 1713, 1713, 1800, 1988, 2029], "ζ = 9/8*": [158, 179, 248, 271, 303, 349, 575, 609, 650, 659, 812, 866, 892, 944, 949, 989, 1037, 1046, 1611, 1687, 1751, 1781, 1987, 2041], "ζ = 3/2": [153, 153, 192, 335, 338, 344, 519, 686, 693, 745, 754, 832, 898, 931, 943, 1019, 1054, 1062, 1564, 1789, 1798, 1811, 1934, 2011]}, "(ζ, ζ, 0)": {"ζ = 0": [0, 0, 0, 332, 360, 390, 527, 527, 603, 662, 715, 777, 886, 942, 959, 1068, 1075, 1075, 1580, 1580, 1774, 1808, 1972, 2069], "ζ = 1/6": [111, 168, 180, 307, 320, 356, 547, 596, 627, 695, 714, 832, 863, 925, 967, 1051, 1068, 1070, 1614, 1652, 1745, 1803, 1978, 2051], "ζ = 1/4*": [150, 235, 247, 274, 276, 345, 579, 625, 649, 727, 734, 838, 865, 906, 981, 1022, 1065, 1068, 1657, 1702, 1707, 1802, 1987, 2030], "ζ = 1/3": [175, 219, 223, 295, 300, 338, 592, 624, 699, 741, 777, 795, 894, 894, 988, 998, 1062, 1066, 1643, 1714, 1752, 1800, 1998, 1999], "ζ = 1/2": [153, 153, 192, 335, 338, 344, 519, 686, 693, 745, 754, 832, 898, 931, 943, 1019, 1054, 1062, 1564, 1789, 1798, 1811, 1934, 2011]}, "(0, 0, ζ)": {"ζ = 0": [0, 0, 0, 332, 332, 390, 527, 527, 662, 662, 777, 886, 886, 890, 942, 959, 1075, 1075, 1580, 1580, 1808, 1808, 1972, 2069], "ζ = 3/8*": [67, 67, 97, 326, 326, 386, 538, 538, 661, 661, 780, 894, 895, 895, 934, 960, 1071, 1071, 1589, 1589, 1801, 1801, 1976, 2065], "ζ = 3/4*": [131, 131, 183, 308, 308, 371, 563, 563, 655, 655, 794, 904, 914, 922, 922, 956, 1056, 1056, 1617, 1617, 1782, 1782, 1986, 2055], "ζ = 9/8*": [190, 190, 253, 279, 279, 346, 593, 593, 641, 641, 818, 886, 920, 947, 958, 958, 1031, 1031, 1658, 1658, 1749, 1749, 2003, 2039], "ζ = 3/2": [240, 240, 240, 240, 306, 306, 620, 620, 620, 620, 852, 852, 934, 934, 997, 997, 997, 997, 1706, 1706, 1706, 1706, 2021, 2021]}}, "density_of_states": {"bin_width_cm-1": 200, "percent_of_modes": [7, 18, 4, 17, 18, 12, 0, 1, 14, 5, 4]}, "mean_frequency_cm-1": 935, "mean_frequency_by_element_cm-1": {"Al": 305, "H": 1146}, "debye_temperature_of_the_mean_frequency_K": 1795, "widest_gap_cm-1": 488, "branch_groups": [{"branches": 6, "range_cm-1": [0, 390], "kinetic_energy_percent": {"Al": 92}}, {"branches": 12, "range_cm-1": [519, 1076], "kinetic_energy_percent": {"H": 97}}, {"branches": 4, "range_cm-1": [1564, 1811], "kinetic_energy_percent": {"H": 99}}, {"branches": 2, "range_cm-1": [1934, 2069], "kinetic_energy_percent": {"H": 99}}], "zero_point_energy_meV_per_atom": 174.0, "vibrational_free_energy_meV_per_atom": {"50 K": 174, "100 K": 174, "200 K": 171, "298 K": 165, "600 K": 128, "1000 K": 40}, "vibrational_entropy_J_per_K_mol_atoms": {"50 K": 0.2, "100 K": 1.1, "200 K": 4.0, "298 K": 7.1, "600 K": 16.2, "1000 K": 25.9}, "isochoric_heat_capacity_J_per_K_mol_atoms": {"50 K": 0.6, "100 K": 2.5, "200 K": 6.2, "298 K": 9.5, "600 K": 16.6, "1000 K": 20.8}, "isochoric_specific_heat_at_298_K_J_per_g_K": 1.27, "mean_on_site_force_constant_N_per_m": {"Al": 229, "H": 93}, "rms_displacement_along_one_axis_at_298_K_Å": {"Al": 0.081, "H": 0.148}, "rms_displacement_along_one_axis_at_0_K_Å": {"Al": 0.052, "H": 0.135}, "rms_displacement_by_axis_at_298_K_Å": {"Al": {"c": 0.078, "perpendicular to c": 0.082}, "H": {"c": 0.151, "perpendicular to c": 0.147}}}, "measured": ["The measured heat capacity is 10.29 J/(K·mol of atoms), at 298.15 K, by low-temperature calorimetry (Gavrichev et al., Inorganic Materials, 2002).", "The measured standard entropy is 7.66 J/(K·mol of atoms), at 298.15 K, from the low-temperature heat capacity (Gavrichev et al., Inorganic Materials, 2002).", "A measured heat capacity is at constant pressure, and so tends to lie above one at constant volume. It also includes any share of the spins and of the conduction electrons.", "A measured entropy includes any share of the spins and of the conduction electrons, and what expansion adds, which a value at a fixed volume leaves out.", "Measured: heat capacity 9.61 cal/(mol K) (hexagonal, 298.15 K, calorimetry).", "Measured: heat capacity 10.1 J/(K·mol of atoms) (hexagonal, 298.15 K, calorimetry).", "Measured: standard entropy 30 J/(mol K), or 7.5 J/(K·mol of atoms) (hexagonal, 298.15 K).", "Measured: standard entropy 30 J/(mol K) (298.15 K, evaluated compilation).", "Measured: standard entropy 30.62 J/(mol K) (298.15 K, low-temperature calorimetry)."], "structure": {"cell": {"a": 4.434, "c": 11.761}, "sites": [["Al", "6b", 0, 0, 0], ["H", "18e", 0.3728, 0, 0.25]], "relaxed_in": "r²SCAN", "starting_structure": "a calculated one from the Materials Project"}, "ground_state": {"method": "r²SCAN", "program": "dft", "energy_above_hull_meV_per_atom": 0, "magnetic_order": "none"}, "notes_on_the_results": {"notes": ["The optical frequencies at Γ are without the shift of the longitudinal modes, which takes none above the highest.", "The zone's boundary is listed only where a wave doubles the cell. The softest mode there has 96% of its kinetic energy on Al, and moves the atoms mostly perpendicular to c. Al moves furthest."]}, "run_times": {"this_property": ["r²SCAN single point, 23 runs: from 3 s (8 atoms, 6×6×6 k-mesh) to 14 s (16 atoms, 108 k-points) on 4 vCPUs (AMD EPYC), summing to 3.5 min.", "r²SCAN single point, 241 runs: from 5 s (24 atoms, 72 k-points) to 17 s (48 atoms, 36 k-points) on 16 vCPUs (AMD EPYC), summing to 38 min.", "r²SCAN DFPT permittivity and Born charges with their ground state (8 atoms, 5×5×5 k-mesh, further k-points of its own for the field's response): 7 s on 4 vCPUs (AMD EPYC).", "phonopy, phonon spectrum and thermal properties from given force constants (8 atoms): 8 s on 4 vCPUs (AMD EPYC).", "phonopy, phonon density of states from given force constants (8 atoms): 8 s on 4 vCPUs (AMD EPYC).", "phonopy, phonon dispersion from given force constants (8 atoms): 3 s on 4 vCPUs (AMD EPYC).", "Together these used 11 vCPU-hours."]}}